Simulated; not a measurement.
{"formula": "ZnNpF6·3H2O", "space_group": "C2/c", "property": "magnetic ordering temperature, exchange couplings and magnons", "method": {"name": "r²SCAN+U (U = 1 eV on Np) fit to collinear orders' energies, with a classical Monte Carlo", "program": "The DFT code and UppASD 6.0.2", "known_error": "Our tests had too few crystals with such spins to give its error."}, "notes": ["The couplings are from the energies of collinear orders, with the relaxed crystal held. 16 runs were made, in cells of up to 68 atoms. The k-meshes have 16 to 36 points.", "The Curie–Weiss temperature is much rougher than an ordering temperature, and can have the wrong sign where couplings compete.", "With the same couplings, quantum spins S would have mean-field and Curie–Weiss temperatures (S + 1)/S times as large as these classical ones.", "With a U the couplings and magnons may still be too strong. Classical spins order too low, which can hide that in the temperature.", "The remaining notes are on the crystal's structure and ground state.", "The ground state's moments on neptunium are the spins alone, without the orbital moments that spin–orbit coupling brings. The real moments on neptunium, and their order, may be quite different, or they may vanish.", "r²SCAN+U can choose the wrong magnetic order, or give one to a crystal that really has none."], "caution": "Some of these results are doubtful; see the notes after them.", "values": {"neel_temperature_K": null}, "structure": {"cell": {"a": 12.112, "b": 6.928, "c": 7.898, "beta": 91.9}, "sites": [["Zn", "4c", 0.25, 0.25, 0], ["Np", "4e", 0, 0.0139, 0.25], ["O", "4e", 0, 0.3754, 0.25], ["O", "8f", 0.1801, 0.4826, 0.5717], ["H", "8f", 0.0571, 0.4541, 0.2002], ["H", "8f", 0.1458, 0.3821, 0.502], ["H", "8f", 0.2304, 0.4166, 0.6527], ["F", "8f", 0.0708, 0.1327, 0.5081], ["F", "8f", 0.1204, 0.2112, 0.8407], ["F", "8f", 0.1711, 0.1431, 0.2016]], "relaxed_in": "r²SCAN+U (U = 1 eV on Np)", "starting_structure": "a calculated one from the Open Quantum Materials Database"}, "ground_state": {"method": "r²SCAN+U", "program": "dft", "energy_above_hull_meV_per_atom": 0, "magnetic_order": "antiferromagnetic"}, "notes_on_the_results": {"notes": ["Because of the f moments of Np, none of the figures below is given as a value.", "They are fitted to E = −Σ J e·e over pairs of unit vectors, so a positive J favours parallel spins. There are 7 couplings, out to 8.0 Å, which take in those of longer bonds. The fit misses the energies by 0.00 meV per spin, where those energies span 0.81 meV per spin. The spins are Np 3.0 μB, by the orders' net moments. Spin–orbit coupling is left out, and the functional describes the f moments of Np badly, so what follows may be far from the truth.", "The chief couplings in meV, each with the first atom's number of such neighbours and how their spins lie: Np–Np −0.37 (2 at 3.95 Å, opposed), 0.00 (2 at 6.93 Å, parallel), +0.02 (4 at 6.98 Å, parallel), 0.00 (2 at 7.81 Å, opposed), 0.00 (2 at 7.83 Å, opposed), 0.00 (2 at 7.90 Å, parallel), 0.00 (2 at 8.00 Å, opposed).", "All of one atom's couplings add up to: Np +0.80 meV. In such a sum each counts as positive where it favours this order. In the model, parallel spins lie 0.75 meV per spin above this order, with the structure held.", "In the model this order is stable against every small turn, so no spiral, canting or other order lies lower.", "In a classical Monte Carlo (UppASD) it orders at 1.1 K, against 3.1 K in mean field. The Curie–Weiss temperature is −2.7 K for these classical spins.", "Magnons, by UppASD's linear spin-wave theory without anisotropy: their band is 0.58 meV wide, and long waves travel at 0.29 km/s in the fastest direction and 0.07 in the slowest."]}, "run_times": {"this_property": ["r²SCAN+U single point, 16 runs (spin-polarised): from 39 s (68 atoms, 18 k-points) to 3.4 min (68 atoms, 24 k-points) on 16 vCPUs, summing to 30 min.", "UppASD, classical Heisenberg Monte Carlo temperature scan with the model's ground state and spin waves (2 spins and 16 couplings per cell, supercells of some thousands of spins): 26 s on 16 vCPUs (AMD EPYC).", "Together these used 8.0 vCPU-hours."]}}